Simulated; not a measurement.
{"formula": "Sr3CuAu3", "space_group": "C2/m", "property": "orbital make-up of the electronic states", "method": {"name": "r²SCAN, with Löwdin's projections of the states", "program": "our DFT code", "known_error": "In our tests on 61 crystals, our DFT code and VASP agreed within 0.05 eV on a centre and 1 point on a share nine times in ten, but another choice of orbitals often changes a share by 10 to 60% of itself, and typically moves a centre by 0.1 eV, or by 0.3 for an early metal's d and 0.7 for a metal's p."}, "notes": ["Our DFT code projects the states on free atoms' orbitals, made orthogonal by Löwdin's method, and our own script averages over energy, so counts and shares are approximate.", "A shell's centre is the mean energy of the middle 80% of its filled states, over all its element's atoms, and its marks are the means around their 10% and 90% points. Its count includes its share of the bonds, so a formally empty shell has one too.", "Energies are from the Fermi level, and states are counted down to −12 eV. A shell may have gaps between its marks, so its centre is a mean and needn't be a level. Weight in a distant band can pull a mark far out, and the centre too.", "Densities of states are of both spins, and are converged to about 5%, except beside narrow peaks and in dips. Those at the Fermi level are averaged over about 0.1 eV, so beside a steep edge they take in its tail.", "The empty d shell of Sr is projected on for the shares, and not for the counts.", "The d shell of Sr is wide enough to take in part of the neighbours' states, so its weight at the Fermi level can be too high.", "These states are calculated without spin–orbit coupling, which would split Au 5d."], "caution": "Some of these results are doubtful; see the notes after them.", "values": {"filled_shells": {"Cu 3d": {"electrons_per_atom": 9.9, "centre_eV": -2.64, "lower_mark_eV": -3.9, "upper_mark_eV": -2.2}, "Au 5d": {"electrons_per_atom": 9.8, "centre_eV": -4.74, "lower_mark_eV": -5.5, "upper_mark_eV": -3.8}}, "states_at_the_fermi_level_per_eV_per_atom": 0.52, "mean_states_per_eV_per_atom_in_ranges_from_the_fermi_level": {"−1.5 to 0 eV": 0.33, "−0.3 to 0 eV": 0.41, "0 to 0.3 eV": 0.48, "0 to 1.5 eV": 0.66}, "shares_at_the_fermi_level_percent": {"Sr 4d": 53, "Au 5d": 4, "Cu 3d": 2, "the rest": 41}, "states_at_the_fermi_level_per_eV_per_atom_of_its_element": {"Sr 4d": 0.64, "Cu 3d": 0.07, "Au 5d": 0.049}}, "structure": {"cell": {"a": 11.455, "b": 4.388, "c": 16.068, "beta": 109.97}, "sites": [["Sr", "4i", 0.0309, 0, 0.2694], ["Sr", "4i", 0.1752, 0, 0.5793], ["Sr", "4i", 0.3302, 0, 0.9014], ["Cu", "4i", 0.3864, 0, 0.1241], ["Au", "4i", 0.0665, 0, 0.9404], ["Au", "4i", 0.3158, 0, 0.2621], ["Au", "4i", 0.4591, 0, 0.5774]], "relaxed_in": "r²SCAN", "starting_structure": "a calculated one from the Alexandria database"}, "ground_state": {"method": "r²SCAN", "program": "our DFT code", "energy_above_hull_meV_per_atom": 40, "magnetic_order": "none"}, "notes_on_the_results": {"notes": ["Within 1.5 eV of the Fermi level the density of states, per eV and atom and averaged over about 0.1 eV, is highest (0.83) at +1.15 eV. Within 1.5 eV of the Fermi level it is lowest (0.25) at the lower end of that range.", "The rest of the states lies in shells that aren't named, such as most elements' outer s, or in no orbital, as between the atoms. At the Fermi level it is so large that the named shells are a poor description. Most metals' empty p shells aren't projected on, so their neighbours' counts and shares take in part of that weight."]}, "run_times": {"this_property": ["Our DFT code, r²SCAN single point with density of states, 2 runs (14 atoms, 9×9×9 k-mesh, 16×16×16 k-mesh for the density of states): 5.2 to 5.4 min each on 16 vCPUs (AMD EPYC).", "Of these, the runs added for the analysis of the shells (methods run: r²SCAN) used 83 vCPU-minutes.", "Of these, the runs added for the analysis of the Fermi level (methods run: r²SCAN) used 87 vCPU-minutes.", "A calculation may also rest on runs that weren't added for it."]}}